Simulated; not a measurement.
{"formula": "AgCuZnSiTe4", "space_group": "I-4", "property": "point defect", "of": {"defect": "interstitial H"}, "method": {"name": "r²SCAN+rVV10 supercell at one k-point, searched from several starting structures in PBEsol, corrected for its size, and set against HSE06's band edges", "program": "VASP 6.6.1, with our DFT code for the band edges and the permittivity, and pydefect 0.10.1 for the correction", "known_error": "Hydrogen's levels were 0.07 eV from measured ones on average in eight semiconductors; formation energies were 0.5 eV off for Schottky and Frenkel pairs, nearly all in halides, and a like calculation of neutral oxygen vacancies was 0.8 eV off."}, "notes": ["Charges from +1 to −1 were calculated, in a supercell of 48 atoms whose images lie 11.3 Å apart. There, at one mean-value k-point, away from Γ, VASP relaxed eleven defect structures with PBEsol, and then, with r²SCAN+rVV10, the best at each charge that the defect held. A relaxation stops, often at its first step in the second functional, once it is predicted to gain under 4 meV more in the first or 8 meV in the second, and that gain is counted. One that runs out of steps may have up to 50 meV left. The size correction (after Kumagai and Oba) uses a static permittivity of 11.1 to 11.9 by axis, from our DFT code's perturbation theory with r²SCAN. That functional gives this crystal a direct gap of only 0.48 eV, so the permittivity is a rough one, from a coarse k-mesh that avoids the points of high symmetry.", "H₂ is taken as no richer than at 1000 K and 1 bar, and all else is at 0 K.", "Only its likeliest places were calculated, so a lower one may have been missed. Only the nearest neighbours are listed, so longer bonds may be left out.", "The remaining notes are on the crystal's structure and ground state.", "The ground state's two gaps alone don't show whether spin–orbit coupling has inverted the bands.", "r²SCAN+rVV10 puts Cu's and Ag's filled d levels too high, so such a compound's gap is typically 0.6 to 1.1 eV too narrow, and can close.", "With spin–orbit coupling a gap in r²SCAN+rVV10 is usually too narrow, unless the bands are inverted, so it needn't be nearer the real one than the gap without."], "values": {"host_band_gap_eV": 0.98, "stable_charges": [1, -1], "transition_levels": [{"charges": "+1/-1", "above_valence_band_eV": 0.26, "below_conduction_band_eV": 0.73}], "formation_energy_with_fermi_level_at_valence_band_top_eV": {"+1": 1.48, "-1": 1.99}, "formation_energy_with_fermi_level_in_mid_gap_eV": 1.5, "growth_for_these_energies": {"favours_the_defect": "most", "chemical_potentials_from_elements_at_0_K_eV": {"H": -0.71}, "in_equilibrium_with": ["H₂ gas at 1000 K and 1 bar"]}}, "structure": {"cell": {"a": 6.038, "c": 12.176}, "sites": [["Ag", "2a", 0, 0, 0], ["Cu", "2b", 0, 0, 0.5], ["Zn", "2c", 0, 0.5, 0.25], ["Si", "2d", 0, 0.5, 0.75], ["Te", "8g", 0.228, 0.2461, 0.6266]], "relaxed_in": "r²SCAN+rVV10", "starting_structure": "a calculated one from the Open Quantum Materials Database"}, "ground_state": {"method": "r²SCAN+rVV10", "program": "our DFT code", "energy_above_hull_meV_per_atom": 28, "magnetic_order": "none"}, "notes_on_the_results": {"notes": ["Aligned by the mean electrostatic potential, HSE06's valence-band top lies 0.36 eV below r²SCAN+rVV10's, and its conduction-band bottom 0.16 eV above r²SCAN+rVV10's, whose gap is 0.46 eV with the supercell's settings. These values leave out spin–orbit coupling, which narrows the ground state's gap by 0.17 eV. Unless it is said below, a deep level stays put while those edges move, so its depth changes by that edge's shift.", "The level (+1/−1) takes more than one electron at once (negative U), and there the charge 0 lies 0.22 eV higher by a hydrogen-like estimate.", "At a charge of +1, it has 1 Cu at 1.61 Å. At a charge of −1, it has 1 Si at 1.47 Å, and one Si atom has moved 0.8 Å towards it."]}, "run_times": {"this_property": ["Our DFT code, r²SCAN single point, 2 runs (8 atoms): 7 s (4×4×4 k-mesh) and 31 s (200 k-points) on 4 vCPUs (Intel Xeon).", "Our DFT code, r²SCAN single point with band energies, 3 runs (8 atoms): from 6 s (5×5×5 k-mesh, bands at 3 k-points) to 46 s (5×5×5 k-mesh, bands at 97 k-points) on 4 vCPUs, summing to 63 s.", "Our DFT code, HSE06 single point with band energies (8 atoms, 75 k-points, bands at 2 k-points): 2.1 min on 16 vCPUs (AMD EPYC).", "Our DFT code, HSE06 single point (8 atoms, 75 k-points): 58 s on 16 vCPUs (AMD EPYC).", "Our DFT code, r²SCAN DFPT permittivity and Born charges with their ground state (8 atoms, 4×4×4 k-mesh): 3.7 min on 16 vCPUs (AMD EPYC).", "Our DFT code, r²SCAN DFPT Γ-point phonons with their ground state (8 atoms, 4×4×4 k-mesh): 13 min on 16 vCPUs (AMD EPYC).", "pydefect, finite-size charge corrections, 11 runs: 2 to 3 s each on 4 vCPUs (AMD EPYC), summing to 23 s.", "Its runs, timed or not, include those on the perfect crystal, and any on an element, but not those behind its hull of competing phases."]}}